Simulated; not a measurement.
{"formula": "Mg2TeO5", "space_group": "C2/c", "property": "relaxed structure and formation energy", "method": {"name": "r²SCAN", "program": "dft", "known_error": "On oxides and halides in our tests, it missed measured formation enthalpies by 0.07 eV per atom and volumes by 1% on average. Its competing phases and elements may have used one too. Put on one zero, their energies agreed within 0.13 meV per atom in nine of ten, but about one magnetic run in fifty ended in another state."}, "notes": ["A learned potential took the relaxation's first steps, and DFT finished it. No distortion of lower symmetry was looked for, except any that an order of spins or orbitals brings, so the crystal may be unstable against one.", "The values with spin–orbit coupling rest on a further run, with no atom moved. All the others leave it out.", "The hull is built from a list of measured and predicted phases of these elements, in the same method. Most of those were relaxed by a learned potential and then loosely by DFT, which in a few left the potential's cell as it was.", "A label such as O1 counts that element's sites, in the structure's order.", "The formation energy is relative to hcp Mg, trigonal Te and O₂ molecules.", "Our list of phases has no other structure of this formula, so none was compared.", "The gap in r²SCAN is typically 20 to 30% too narrow, by our tests."], "values": {"formation_energy_eV_per_atom": -2.116, "energy_above_hull_meV_per_atom": 10, "cohesive_energy_eV_per_atom": 4.6, "band_gap_eV": 3.27, "gap_is_direct": false, "least_direct_gap_eV": 3.42, "density_g_per_cm3": 4.8, "volume_Å3_per_atom": 11.08, "magnetic_order": "none", "formation_energy_with_spin_orbit_eV_per_atom": -2.107, "band_gap_with_spin_orbit_eV": 3.28, "least_direct_gap_with_spin_orbit_eV": 3.43, "dimensions_of_bonding": 3, "is_polar": false, "nearest_neighbours_Å": {"Te–O": 1.88, "Mg–O": 1.97}, "neighbours": {"Mg": "6 O at 1.97 to 2.28 Å [MgO₆ octahedron, uneven bonds, angles 74 to 110°]", "Te": "6 O (2 at 1.88, 2 at 1.91 and 2 at 2.02 Å) [TeO₆ octahedron, angles 84 to 96°]", "O1": "2 Te at 2.02 Å (125° apart) and 2 Mg at 2.26 Å", "O2": "1 Te at 1.91 Å and 3 Mg (1 at 2.08, 1 at 2.12 and 1 at 2.28 Å)", "O3": "1 Te at 1.88 Å and 2 Mg at 1.97 and 2.00 Å"}, "shortest_distances_of_other_pairs_Å": {"Mg–Mg": 2.9}, "lowest_mixture_of_other_formulas": [{"formula": "Mg3TeO6", "space_group": "R-3", "share_of_atoms": 0.625, "formation_energy_eV_per_atom": -2.336, "structure_is_from": "the Materials Project"}, {"formula": "MgTeO4", "space_group": "P2/c", "share_of_atoms": 0.375, "formation_energy_eV_per_atom": -1.775, "structure_is_from": "the Materials Project"}], "energy_above_that_mixture_meV_per_atom": 10}, "structure": {"cell": {"a": 10.36, "b": 5.153, "c": 7.182, "beta": 112.34}, "sites": [["Mg", "8f", 0.1356, 0.4837, 0.2354], ["Te", "4a", 0, 0, 0], ["O", "4e", 0, 0.8192, 0.25], ["O", "8f", 0.0775, 0.3189, 0.4562], ["O", "8f", 0.1778, 0.1403, 0.1425]], "relaxed_in": "r²SCAN", "before_relaxation": {"source": "a calculated one from the Alexandria database", "space_group": "C2/c", "cell": {"a": 10.499, "b": 5.22, "c": 7.278, "beta": 112.45}, "sites": [["Mg", "8f", 0.1357, 0.4832, 0.2354], ["Te", "4a", 0, 0, 0], ["O", "4e", 0, 0.817, 0.25], ["O", "8f", 0.0774, 0.3196, 0.4568], ["O", "8f", 0.1779, 0.1404, 0.1434]]}}, "notes_on_the_results": {"notes": ["Through its 6 O, Mg shares a face with 1 Mg, edges with 1 Mg and 2 Te, and corners with 4 Mg (Mg–O–Mg 118 to 121°) and 3 Te. Through its 6 O, Te shares edges with 4 Mg, and corners with 6 Mg and 2 Te (Te–O–Te 125°).", "The relaxed crystal is itself among the listed phases, one from Alexandria.", "No moments survive from a start with parallel spins.", "The band gap is indirect, from the zone-boundary point k = (0.5, 0.5, 0) to Γ. The least direct gap lies at Γ. Here k is in the reciprocal axes of the conventional cell."]}, "run_times": {"relaxation_and_ground_state": ["The learned potential PET-MAD, first guess at the structure, which DFT may not use (16 atoms): 12 s on 4 vCPUs (AMD EPYC).", "r²SCAN single point (16 atoms, 60 k-points, spin-polarised): 6 s on 16 vCPUs (AMD EPYC).", "r²SCAN single point, 2 runs (16 atoms): 3 s (36 k-points) and 46 s (245 k-points) on 4 vCPUs.", "r²SCAN relaxation (16 atoms, 60 k-points, 6 steps): 9 s on 16 vCPUs (Intel Xeon).", "r²SCAN single point with band energies, 2 runs (16 atoms, 60 k-points): 7 s (bands at 21 k-points) and 18 s (bands at 106 k-points) on 4 vCPUs (Intel Xeon 6975P-C).", "r²SCAN single point with band energies (16 atoms, 60 k-points, bands at 15 k-points): 4 s on 16 vCPUs (Intel Xeon).", "r²SCAN+SOC single point with band energies (16 atoms, 36 k-points, bands at 12 k-points): 28 s on 4 vCPUs (Intel Xeon Platinum 8488C).", "Together these used 13 vCPU-minutes."]}}